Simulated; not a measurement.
{"material": "amorphous Ga₀.₆Ta₀.₄O₁.₁₆N₀.₅ on GaN", "family": "amorphous insulators on GaN and silicon carbide", "design": {"channel": "GaN", "host": "Ga", "guest": "Ta", "share": 0.4, "nitrogen": 0.3}, "what": "one cell of amorphous Ga₀.₆Ta₀.₄O₁.₁₆N₀.₅", "formula": "Ga26Ta17N21O50", "method": "Quenched from the melt with the learned potential PET-MAD, which also gave the vibrations, and relaxed with its cell in r²SCAN (our DFT code). The gap with vibrations is from one snapshot, so its difference from the gap at rest is noisy. A gap is at Γ. It passes over one filled level for every 20 anions, and up to as many empty ones that are spread over fewer than ten atoms. The optical permittivity is from r²SCAN in VASP.", "check_against_measurements": {"summary": "Barriers for holes were compared with 18 photoemission values from three groups, mostly of simple oxides on GaN. A change of insulator within one group's values was 0.63 eV off, against 1.03 eV for predicting no change, but among the metal oxides alone it was hardly better than predicting no change. Barriers for electrons failed the same check (1.6 eV off, no better than no change), and oxynitrides, the interface's own dipole and the other properties are unchecked.", "properties": {"barrier for holes": {"bar": "missed, with an error in a change of 0.63 eV, where 0.5 was allowed and predicting no change gives 1.03", "least_change_taken_as_resolved": "0.65 eV"}}, "failed": {"barrier for electrons": "an error in a change of 1.63 eV, against a bar of 0.50 and 1.60 for predicting no change"}}, "known_limit": "Against 12 measured cases on GaN and SiC, ten of this method's conduction edges were within about 0.8 eV, as often high as low. MgO's was about 3 eV too low, and that of an oxide of Al and Ti 1.5 eV too high. So a change in the barrier for electrons between insulators was no better than predicting none.", "caveats": ["By our own rule, a cell is partly crystallised if its cations' strongest Bragg peak is over half a perfect crystal's. Glassy ones have 0.15 to 0.4 of it, and some lie between.", "The hybrid's gaps of these glasses can miss those of real films by about 2 eV either way. Silica's is 9.9 eV against a measured 8.9 (Afanas'ev and Stesmans, 2000), and MgO's barriers on GaN are 2.3 eV for holes and 0.1 for electrons, against a measured 1.2 and 2.8 (Supardan and colleagues, 2019)."], "quench_ps": 14.7, "partly_crystallised": false, "density_g_cm3": 6.597, "optical_permittivity_zz": 4.423, "gap_ev": {"r2scan": 2.941, "hse06": 3.851, "dielectric_dependent_pbe0": 4.397, "dielectric_dependent_pbe0_with_vibrations": 4.23}, "cations": {"Ga": {"anions_around": 4.192, "median_bond_angstrom": 1.903}, "Ta": {"anions_around": 5.588, "median_bond_angstrom": 1.976}}, "largest_force_left_ev_angstrom": 0.058, "structure_from_learned_potential": {"lattice_angstrom": [[11.469, 0.0, 0.0], [0.0, 11.469, 0.0], [0.0, 0.0, 11.469]], "sites_fractional": [["O", 0.3149, 0.0567, 0.8436], ["O", 0.7383, 0.6368, 0.7083], ["O", 0.5587, 0.2561, 0.4281], ["Ga", 0.9677, 0.2819, 0.369], ["N", 0.6876, 0.2074, 0.011], ["Ta", 0.4314, 0.9857, 0.7687], ["Ga", 0.7038, 0.7892, 0.0051], ["O", 0.8693, 0.803, 0.0167], ["Ta", 0.7331, 0.2771, 0.1573], ["Ta", 0.376, 0.982, 0.5042], ["O", 0.9724, 0.3295, 0.5386], ["O", 0.6763, 0.1872, 0.7351], ["N", 0.2361, 0.9508, 0.2967], ["N", 0.9394, 0.598, 0.1721], ["O", 0.0427, 0.4287, 0.3628], ["Ta", 0.7805, 0.5662, 0.1968], ["Ga", 0.7906, 0.2918, 0.6844], ["Ta", 0.2051, 0.7107, 0.4889], ["O", 0.5351, 0.9792, 0.4246], ["Ta", 0.7147, 0.9987, 0.7826], ["O", 0.9766, 0.3271, 0.9479], ["Ga", 0.3913, 0.2749, 0.4442], ["Ga", 0.6043, 0.5104, 0.9955], ["Ga", 0.8594, 0.4398, 0.9405], ["O", 0.5563, 0.5041, 0.4568], ["N", 0.3172, 0.1246, 0.4404], ["O", 0.613, 0.3919, 0.2456], ["O", 0.7439, 0.3744, 0.5622], ["Ga", 0.1785, 0.1035, 0.3523], ["O", 0.1818, 0.2338, 0.6217], ["N", 0.3565, 0.7757, 0.4709], ["O", 0.1232, 0.8975, 0.8558], ["Ga", 0.4157, 0.6533, 0.9975], ["O", 0.7718, 0.3797, 0.8209], ["N", 0.1546, 0.707, 0.3194], ["O", 0.8034, 0.3026, 0.3337], ["Ta", 0.6748, 0.3987, 0.4197], ["N", 0.1164, 0.2257, 0.2522], ["Ga", 0.9392, 0.7654, 0.5291], ["N", 0.3268, 0.6022, 0.8648], ["O", 0.6192, 0.7621, 0.4549], ["Ga", 0.1366, 0.3226, 0.9106], ["N", 0.9736, 0.9778, 0.2377], ["O", 0.9271, 0.2175, 0.7248], ["O", 0.3495, 0.2905, 0.8324], ["Ta", 0.5822, 0.0706, 0.0435], ["Ga", 0.1002, 0.8562, 0.2599], ["Ga", 0.1726, 0.0357, 0.9171], ["Ga", 0.8905, 0.6458, 0.761], ["N", 0.2042, 0.7107, 0.6842], ["O", 0.7768, 0.0015, 0.6288], ["O", 0.4631, 0.063, 0.6215], ["Ta", 0.3245, 0.9197, 0.1536], ["O", 0.4536, 0.2118, 0.0458], ["Ga", 0.0513, 0.5755, 0.2892], ["Ga", 0.9823, 0.6841, 0.0368], ["O", 0.632, 0.1475, 0.2104], ["N", 0.7145, 0.8431, 0.8445], ["O", 0.4644, 0.9989, 0.149], ["O", 0.5472, 0.3905, 0.8938], ["O", 0.0097, 0.0614, 0.0158], ["O", 0.0012, 0.5363, 0.697], ["O", 0.8841, 0.2198, 0.149], ["O", 0.6021, 0.8787, 0.6578], ["Ga", 0.3656, 0.702, 0.7318], ["Ga", 0.21, 0.356, 0.2109], ["O", 0.1917, 0.5153, 0.2026], ["O", 0.2352, 0.343, 0.0375], ["O", 0.1119, 0.1732, 0.8577], ["N", 0.9603, 0.7789, 0.6962], ["O", 0.834, 0.0595, 0.8726], ["Ta", 0.1746, 0.5857, 0.8062], ["O", 0.6954, 0.6901, 0.1423], ["Ga", 0.951, 0.9204, 0.08], ["O", 0.4151, 0.5961, 0.3168], ["Ta", 0.6165, 0.7267, 0.7647], ["N", 0.4958, 0.6584, 0.6457], ["O", 0.1746, 0.4161, 0.7819], ["Ta", 0.0401, 0.4916, 0.537], ["O", 0.3819, 0.3668, 0.5709], ["O", 0.3558, 0.3457, 0.2932], ["O", 0.4354, 0.8245, 0.8145], ["Ta", 0.401, 0.3422, 0.978], ["N", 0.7487, 0.4432, 0.0701], ["Ta", 0.104, 0.8628, 0.6992], ["O", 0.0955, 0.6258, 0.9364], ["N", 0.5585, 0.0389, 0.872], ["Ga", 0.0169, 0.1297, 0.1648], ["N", 0.3462, 0.7534, 0.1124], ["Ga", 0.6525, 0.2728, 0.8673], ["O", 0.0542, 0.0199, 0.6605], ["O", 0.075, 0.812, 0.1031], ["O", 0.8787, 0.5962, 0.9149], ["O", 0.1999, 0.5399, 0.523], ["O", 0.6736, 0.94, 0.0655], ["Ga", 0.6019, 0.116, 0.3627], ["Ga", 0.9484, 0.1672, 0.8895], ["Ta", 0.495, 0.6638, 0.4775], ["Ga", 0.2935, 0.3266, 0.6894], ["O", 0.2368, 0.011, 0.0579], ["Ga", 0.2865, 0.6503, 0.2277], ["N", 0.0116, 0.1219, 0.4378], ["N", 0.9783, 0.6217, 0.4651], ["Ta", 0.6928, 0.915, 0.5079], ["O", 0.7616, 0.5332, 0.3555], ["O", 0.1003, 0.8405, 0.5121], ["O", 0.7418, 0.0547, 0.4097], ["Ta", 0.038, 0.1714, 0.6046], ["Ga", 0.9005, 0.003, 0.3851], ["O", 0.2901, 0.9333, 0.6401], ["N", 0.5797, 0.6632, 0.9312], ["Ga", 0.4624, 0.4598, 0.2382], ["N", 0.45, 0.4918, 0.0743], ["N", 0.8408, 0.8609, 0.4489]]}, "structure_after_r2scan": {"lattice_angstrom": [[11.765, -0.229, -0.072], [-0.229, 11.247, 0.038], [-0.072, 0.038, 11.386]], "sites_fractional": [["O", 0.3276, 0.0647, 0.8426], ["O", 0.7427, 0.6375, 0.7088], ["O", 0.5537, 0.2577, 0.4284], ["Ga", 0.9195, 0.2829, 0.3801], ["N", 0.7068, 0.2057, 0.0157], ["Ta", 0.4387, 0.9901, 0.7697], ["Ga", 0.7065, 0.7905, 0.0035], ["O", 0.8673, 0.8039, 0.024], ["Ta", 0.7335, 0.2833, 0.1643], ["Ta", 0.3791, 0.974, 0.5018], ["O", 0.9221, 0.341, 0.558], ["O", 0.6953, 0.1885, 0.7323], ["N", 0.2526, 0.9349, 0.2887], ["N", 0.9305, 0.593, 0.1808], ["O", 0.023, 0.4124, 0.3736], ["Ta", 0.7724, 0.565, 0.211], ["Ga", 0.8073, 0.3064, 0.6782], ["Ta", 0.199, 0.7045, 0.4886], ["O", 0.5319, 0.9774, 0.4238], ["Ta", 0.7194, 0.0029, 0.7721], ["O", 0.9827, 0.3263, 0.9606], ["Ga", 0.3948, 0.2783, 0.4436], ["Ga", 0.6134, 0.5072, 0.9947], ["Ga", 0.8691, 0.4389, 0.9501], ["O", 0.5331, 0.5, 0.4419], ["N", 0.3268, 0.1217, 0.4381], ["O", 0.6247, 0.4166, 0.2415], ["O", 0.7091, 0.3937, 0.5866], ["Ga", 0.2306, 0.0986, 0.3112], ["O", 0.1439, 0.2915, 0.5941], ["N", 0.3502, 0.7732, 0.471], ["O", 0.1243, 0.9047, 0.8505], ["Ga", 0.423, 0.6436, 0.995], ["O", 0.7883, 0.382, 0.8231], ["N", 0.1525, 0.6982, 0.3163], ["O", 0.7636, 0.2957, 0.3551], ["Ta", 0.6638, 0.4084, 0.4355], ["N", 0.1478, 0.209, 0.2364], ["Ga", 0.9409, 0.7624, 0.5274], ["N", 0.326, 0.5998, 0.8648], ["O", 0.6077, 0.7559, 0.4448], ["Ga", 0.1373, 0.3256, 0.9218], ["N", 0.9827, 0.9739, 0.249], ["O", 0.9318, 0.2114, 0.733], ["O", 0.3481, 0.3013, 0.8172], ["Ta", 0.5882, 0.0694, 0.0418], ["Ga", 0.1043, 0.8532, 0.2625], ["Ga", 0.1888, 0.0413, 0.9088], ["Ga", 0.8933, 0.6472, 0.7618], ["N", 0.2043, 0.714, 0.6869], ["O", 0.7762, 0.0067, 0.616], ["O", 0.4724, 0.0563, 0.6189], ["Ta", 0.3271, 0.908, 0.1394], ["O", 0.4609, 0.204, 0.029], ["Ga", 0.0469, 0.5599, 0.2905], ["Ga", 0.9774, 0.6827, 0.0425], ["O", 0.6174, 0.16, 0.2083], ["N", 0.7108, 0.8448, 0.8425], ["O", 0.4652, 0.9898, 0.1359], ["O", 0.5613, 0.383, 0.8897], ["O", 0.9907, 0.0752, 0.0334], ["O", 0.0003, 0.5357, 0.7041], ["O", 0.8902, 0.2396, 0.2004], ["O", 0.6106, 0.8712, 0.6506], ["Ga", 0.3647, 0.7012, 0.731], ["Ga", 0.2261, 0.3492, 0.2026], ["O", 0.1819, 0.5027, 0.2043], ["O", 0.2519, 0.3439, 0.0325], ["O", 0.1147, 0.1735, 0.8643], ["N", 0.9661, 0.7825, 0.6942], ["O", 0.8402, 0.0478, 0.8669], ["Ta", 0.1726, 0.5903, 0.8163], ["O", 0.6959, 0.6867, 0.147], ["Ga", 0.9526, 0.9226, 0.0879], ["O", 0.4058, 0.6011, 0.3075], ["Ta", 0.6209, 0.7207, 0.7604], ["N", 0.4904, 0.6562, 0.6443], ["O", 0.1691, 0.4192, 0.7895], ["Ta", 0.0353, 0.4819, 0.5467], ["O", 0.3766, 0.3674, 0.5702], ["O", 0.3666, 0.3451, 0.2881], ["O", 0.4384, 0.8266, 0.8116], ["Ta", 0.411, 0.3381, 0.9631], ["N", 0.7539, 0.4429, 0.0715], ["Ta", 0.1112, 0.8664, 0.6935], ["O", 0.0968, 0.6226, 0.9491], ["N", 0.5689, 0.044, 0.8684], ["Ga", 0.0146, 0.1372, 0.1836], ["N", 0.3425, 0.7412, 0.1008], ["Ga", 0.6695, 0.2711, 0.8662], ["O", 0.0807, 0.032, 0.6469], ["O", 0.0721, 0.8134, 0.1038], ["O", 0.8836, 0.5995, 0.9179], ["O", 0.1957, 0.535, 0.5282], ["O", 0.6734, 0.9388, 0.0693], ["Ga", 0.6014, 0.1189, 0.3637], ["Ga", 0.9522, 0.1622, 0.8951], ["Ta", 0.4823, 0.6604, 0.4744], ["Ga", 0.2748, 0.3405, 0.6802], ["O", 0.2355, 0.0051, 0.0537], ["Ga", 0.276, 0.6438, 0.2213], ["N", 0.964, 0.1382, 0.4479], ["N", 0.9888, 0.6178, 0.4725], ["Ta", 0.6917, 0.907, 0.4995], ["O", 0.7614, 0.541, 0.3765], ["O", 0.1017, 0.8393, 0.5069], ["O", 0.7334, 0.038, 0.3857], ["Ta", 0.0248, 0.1755, 0.6016], ["Ga", 0.8934, 0.998, 0.3838], ["O", 0.2935, 0.9346, 0.6404], ["N", 0.5837, 0.6608, 0.9302], ["Ga", 0.4695, 0.4674, 0.2367], ["N", 0.4607, 0.4865, 0.0686], ["N", 0.8359, 0.8504, 0.4506]]}, "run_times": ["r²SCAN and HSE06 on the channel's crystal in our DFT code (4 atoms): 11 s on 16 vCPUs (Intel Xeon).", "melt, quench and vibrations of the glass with PET-MAD, 6 runs (114 atoms): 1,334 to 2,526 s each on 4 vCPUs (AMD EPYC, Intel Xeon).", "r²SCAN relaxation of the glass in our DFT code, 6 runs (114 atoms): 153 to 945 s each on 16 vCPUs (Intel Xeon).", "levels of the glass in our DFT code, once with HSE06 and twice with dielectric-dependent PBE0, 6 runs (114 atoms): 460 to 992 s each on 16 vCPUs (Intel Xeon).", "melt and quench of the insulator on the channel with PET-MAD, 10 runs (295 atoms): 1,318 to 2,660 s each on 16 vCPUs (AMD EPYC).", "r²SCAN relaxation of the stack in our DFT code, 10 runs (385 atoms): 457 to 805 s each on 16 vCPUs (Intel Xeon)."]}